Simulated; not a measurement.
{"formula": "InPO4", "space_group": "Cmcm", "property": "point defect", "of": {"defect": "Cl on O's site", "site": ["O", "8f", 0, 0.2537, 0.0609]}, "method": {"name": "HSE06 supercell at one k-point, with the atoms held where r²SCAN left them after a search in PBEsol, and corrected for its size", "program": "VASP 6.6.1, with our DFT code for the band gap and the permittivities, and pydefect 0.10.1 for the correction", "known_error": "Twenty donors' levels were 0.13 eV from measured ones on average, but the eight deeper than 0.1 eV were 0.3 off and the worst 1.2."}, "notes": ["Charges from +1 to −1 were calculated, in a supercell of 96 atoms whose images lie 10.7 Å apart. There, at one mean-value k-point, away from Γ, VASP relaxed twelve defect structures with PBEsol, and then, with r²SCAN, the best at each charge that the defect held. A relaxation stops, often at its first step in the second functional, once it is predicted to gain under 4 meV more in the first or 8 meV in the second, and that gain is counted. One that runs out of steps may have up to 50 meV left. The size correction (after Kumagai and Oba) uses a static permittivity of 6.1 to 11.8 by axis. Of two sites it is on the one that is lowest at a charge of +1, by 0.30 eV in PBEsol. Its other charges were started only there, and on another site its levels may differ.", "Only the nearest neighbours are listed, so longer bonds may be left out.", "The remaining notes are on the crystal's structure and ground state.", "The gap in r²SCAN is typically 20 to 30% too narrow, by our tests."], "caution": "Some of these results are doubtful; see the notes after them.", "structure": {"cell": {"a": 5.334, "b": 8.029, "c": 6.813}, "sites": [["In", "4a", 0, 0, 0], ["P", "4c", 0, 0.3528, 0.25], ["O", "8f", 0, 0.2537, 0.0609], ["O", "8g", 0.239, 0.4666, 0.25]], "relaxed_in": "r²SCAN", "starting_structure": "a measured one from the Crystallography Open Database"}, "values": {"host_band_gap_eV": 4.46, "stable_charges": null, "transition_levels": [{"charges": "+1/-1", "above_valence_band_eV": null, "below_conduction_band_eV": null}]}, "ground_state": {"method": "r²SCAN", "program": "our DFT code", "energy_above_hull_meV_per_atom": 0, "magnetic_order": "none"}, "notes_on_the_results": {"notes": ["VASP then ran HSE06 on three of the defect's structures and on the perfect cell, with the atoms held. Those are the states that were stable in r²SCAN or might become so, and the hybrid hasn't tested any other charge. The valence-band top is the perfect cell's highest level, moved by r²SCAN's step from its k-point to the true top, and the gap of 4.5 eV is HSE06's by our DFT code.", "As the Fermi level rises through the gap, the defect's charge seems to go from +1 to −1. (+1/−1) isn't settled: at a charge of 0, the study in r²SCAN, with self-interaction taken out, traps its electron, and the hybrid binds it less than that study does, and by under 0.6 eV if at all, on a structure from that study. Whatever that state's energy, the charges +1 and −1 cross 4.15 eV above the valence-band top and 0.31 eV below the conduction-band bottom, so the donor level is at least that deep. The charge of −1 may not be stable at all, since the state at a charge of 0 may lie lower.", "Counting from the valence-band top, the study from r²SCAN's energies, in the same gap, has (+1/0) at 3.85 eV; (0/−1) unsettled at 4.30 eV. That study's energy at a charge of 0 isn't plain r²SCAN's, whose self-interaction tends to spread a carrier. The trapped electron's energy is taken from its orbital, as calculated in the same structure without that carrier.", "At a charge of +1, it has 1 P at 2.03 Å and 1 In at 2.55 Å, where O had 1 P at 1.51 Å and 1 In at 2.08 Å, and lies 0.5 Å off the site. At a charge of −1, it has 1 In at 2.37 Å and 5 O at 2.76 to 2.85 Å, where O had 1 P at 1.51 Å, 1 In at 2.08 Å and 3 O at 2.58 to 2.79 Å (of which 1 P is now 3.18 Å away), and lies 1.0 Å off the site, and one P atom has moved 1.0 Å away from the defect's site.", "With self-interaction taken out, the study in r²SCAN traps an electron 0.61 eV from the conduction-band bottom, at a charge of 0. Methods can differ by half an eV or more on such a carrier, even on one structure.", "These further numbers aren't settled. A state at a charge of 0 isn't counted, since a carrier is bound less than in r²SCAN with its self-interaction taken out. If it is counted, then by HSE06's own states, at +1, 0 and −1, (+1/0) lies 0.06 eV inside the conduction band.", "HSE06 often makes so wide a gap too narrow, by a few tenths of an eV or, in the widest, by over 2 eV, so levels may lie further from one edge or both than is given, and one just inside the true gap may be missed."]}, "run_times": {"this_property": ["Our DFT code, r²SCAN single point (12 atoms, 60 k-points): 4 s on 4 vCPUs (AMD EPYC).", "Our DFT code, HSE06 single point with band energies (12 atoms, 48 k-points, bands at 1 k-point): 19 s on 16 vCPUs (AMD EPYC).", "Our DFT code, r²SCAN single point with band energies (12 atoms, 180 k-points, bands at 4 k-points): 6 s on 4 vCPUs (AMD EPYC).", "Our DFT code, r²SCAN DFPT Γ-point phonons, permittivity and Born charges with their ground state (12 atoms, 60 k-points, further k-points of its own for the field's response): 15 s on 16 vCPUs (AMD EPYC).", "pydefect, finite-size charge corrections, 16 runs: 2 to 3 s each on 4 vCPUs (AMD EPYC), summing to 39 s.", "Its runs, timed or not, include those on the perfect crystal, and the semilocal search for the defect's structures."]}}